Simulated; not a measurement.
{"formula": "Zr2Pd2SnGe", "space_group": "Pm", "property": "orbital make-up of the electronic states", "method": {"name": "r²SCAN, with Löwdin's projections of the states", "program": "our DFT code", "known_error": "In our tests on 61 crystals, our DFT code and VASP agreed within 0.05 eV on a centre and 1 point on a share nine times in ten, but another choice of orbitals often changes a share by 10 to 60% of itself, and typically moves a centre by 0.1 eV, or by 0.3 for an early metal's d and 0.7 for a metal's p."}, "notes": ["Our DFT code projects the states on free atoms' orbitals, made orthogonal by Löwdin's method, and our own script averages over energy, so counts and shares are approximate.", "A shell's centre is the mean energy of the middle 80% of its filled states, over all its element's atoms, and its marks are the means around their 10% and 90% points. Its count includes its share of the bonds, so a formally empty shell has one too.", "Energies are from the valence-band top, and states are counted down to −12 eV, or −17 for Zr 4d, Sn 5s, Sn 5p, Ge 4s and Ge 4p. A shell may have gaps between its marks, so its centre is a mean and needn't be a level. Weight in a distant band can pull a mark far out, and the centre too.", "The shares of the highest filled and the lowest empty state are means over any states that are degenerate with them. Those within 0.3 eV can differ, since a flatter band nearby can outweigh that state.", "The rest of the states lies in shells that aren't named, such as most elements' outer s, or in no orbital, as between the atoms. Most metals' empty p shells aren't projected on, so their neighbours' counts and shares take in part of that weight.", "These states are calculated without spin–orbit coupling, which would split Sn 5p.", "The remaining notes are on the crystal's structure and ground state.", "In an intermetallic compound, boride, carbide or silicide of a transition metal, the gap in r²SCAN can be too wide as well as too narrow."], "values": {"filled_shells": {"Zr 4d": {"electrons_per_atom": 2.9, "centre_eV": -2.14, "lower_mark_eV": -5.6, "upper_mark_eV": -0.5}, "Pd 4d": {"electrons_per_atom": 9.1, "centre_eV": -3.98, "lower_mark_eV": -4.8, "upper_mark_eV": -2.7}, "Sn 5s": {"electrons_per_atom": 1.4, "centre_eV": -7.61, "lower_mark_eV": -8.5, "upper_mark_eV": -2.9}, "Sn 5p": {"electrons_per_atom": 3.1, "centre_eV": -2.42, "lower_mark_eV": -4.8, "upper_mark_eV": -0.7}, "Ge 4s": {"electrons_per_atom": 1.4, "centre_eV": -8.51, "lower_mark_eV": -9.3, "upper_mark_eV": -3.9}, "Ge 4p": {"electrons_per_atom": 3.2, "centre_eV": -2.44, "lower_mark_eV": -4.8, "upper_mark_eV": -0.8}}, "shares_within_0.3_eV_of_the_valence_band_top_percent": {"Zr 4d": 77, "Sn 5p": 10, "Ge 4p": 5, "Pd 4d": 2, "the rest": 5}, "shares_within_0.3_eV_of_the_conduction_band_bottom_percent": {"Zr 4d": 57, "Pd 4d": 20, "Ge 4p": 10, "Sn 5p": 10, "the rest": 3}, "shares_of_the_highest_filled_state_percent": {"Zr 4d": 88, "Sn 5p": 4, "Ge 4p": 2, "Pd 4d": 1, "the rest": 6}, "shares_of_the_lowest_empty_state_percent": {"Zr 4d": 56, "Pd 4d": 22, "Sn 5p": 10, "Ge 4p": 10, "the rest": 3}}, "structure": {"cell": {"a": 10.823, "b": 4.418, "c": 10.827, "beta": 109.5}, "sites": [["Zr", "1a", 0, 0, 0], ["Zr", "1a", 0.2431, 0, 0.7516], ["Zr", "1a", 0.493, 0, 0.4883], ["Zr", "1a", 0.7481, 0, 0.247], ["Zr", "1b", 0.1201, 0.5, 0.3653], ["Zr", "1b", 0.3687, 0.5, 0.1227], ["Zr", "1b", 0.6269, 0.5, 0.8771], ["Zr", "1b", 0.8685, 0.5, 0.6212], ["Pd", "1a", 0.2431, 0, 0.9991], ["Pd", "1a", 0.4964, 0, 0.7467], ["Pd", "1a", 0.7402, 0, 0.4911], ["Pd", "1a", 0.9966, 0, 0.2426], ["Pd", "1b", 0.1197, 0.5, 0.6264], ["Pd", "1b", 0.3689, 0.5, 0.3655], ["Pd", "1b", 0.6263, 0.5, 0.1281], ["Pd", "1b", 0.8782, 0.5, 0.8777], ["Sn", "1a", 0.4967, 0, 0.9983], ["Sn", "1a", 0.7467, 0, 0.7469], ["Sn", "1a", 0.996, 0, 0.4962], ["Sn", "1b", 0.3704, 0.5, 0.6211], ["Ge", "1a", 0.2452, 0, 0.2455], ["Ge", "1b", 0.1212, 0.5, 0.8733], ["Ge", "1b", 0.6201, 0.5, 0.3704], ["Ge", "1b", 0.8725, 0.5, 0.1223]], "relaxed_in": "r²SCAN", "starting_structure": "a calculated one from the Open Quantum Materials Database"}, "ground_state": {"method": "r²SCAN", "program": "our DFT code", "energy_above_hull_meV_per_atom": 64, "magnetic_order": "none"}, "run_times": {"this_property": ["Our DFT code, r²SCAN single point with density of states (24 atoms, 63 k-points, 468-point k-mesh for the density of states): 2.7 min on 16 vCPUs (AMD EPYC)."]}}